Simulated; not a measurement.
{"formula": "Li2CaTa2O7", "space_group": "Cmcm", "property": "large polarons", "method": {"name": "r²SCAN, by Fröhlich's model and Feynman's solution of it, from the band masses, the Born charges and the vibrations at Γ", "program": "dft", "known_error": "In our tests on six simple semiconductors and halides, the electrons' coupling lay within 20% of the value that follows from measurements in five (listed by Devreese, arXiv:cond-mat/0004497) and was half of it in CuCl (whose measured phonon we took from memory), and holes, edges of d or f bands and compounds of Pb, Bi or Po weren't tested."}, "notes": ["Spin–orbit coupling is left out. Where an edge is made of the levels of Ta, other than s levels, it can change that carrier's mass severalfold, and the other values change with the mass.", "Masses are in electron masses, at the polar phonons' energy from each band edge, and α is the Fröhlich coupling. The model leaves out short-range forces, which can trap a carrier whatever its α.", "Here k is in the reciprocal vectors of the cell that is given.", "The remaining notes are on the crystal's structure and ground state.", "A real form can lie above another if it is made at high pressure or temperature. DFT can also misrank two forms, as r²SCAN puts rutile above anatase, and hcp Co above bcc.", "In a wide-gap oxide of Ti, V, Nb, Ta, Mo or W, the gap in r²SCAN is typically 0 to 15% below the measured edge of absorption, by our tests."], "caution": "Some of these results are doubtful; see the notes after them.", "values": {"electron_frohlich_coupling": null, "electron_polaron_binding_meV": null, "electron_polaron_mass_m_e": null, "hole_frohlich_coupling": null, "hole_polaron_binding_meV": null, "hole_polaron_mass_m_e": null, "mean_longitudinal_polar_phonon_meV": null}, "structure": {"cell": {"a": 18.077, "b": 5.511, "c": 5.529}, "sites": [["Li", "8e", 0.237, 0, 0], ["Ca", "4c", 0, 0.2499, 0.25], ["Ta", "8g", 0.1127, 0.7461, 0.25], ["O", "4c", 0, 0.8312, 0.25], ["O", "8e", 0.1198, 0, 0], ["O", "8e", 0.4158, 0, 0], ["O", "8g", 0.2147, 0.6961, 0.25]], "relaxed_in": "r²SCAN", "starting_structure": "a calculated one from the Materials Project"}, "ground_state": {"method": "r²SCAN", "program": "dft", "energy_above_hull_meV_per_atom": 6, "magnetic_order": "none"}, "notes_on_the_results": {"notes": ["A vibration at Γ is imaginary, at 99i cm⁻¹, so the crystal would distort. That vibration's kinetic energy is 74% O and 25% Ca.", "ε∞ is 4.19. What follows is for the undistorted crystal, and leaves out any vibration that stays imaginary with the long wave's own field. By the others, 1/ε∞ − 1/ε₀, as a mean over directions, is 0.214. The longitudinal polar modes that screen most lie between 43 and 106 meV. Of all this, only ε∞ counts as a value.", "Electrons, at the zone-boundary point k = (1, 0, 0): the conductivity mass is 0.58, and α uses ⟨√m⟩² = 0.76. Summed over the polar modes, α is 2.51, and with a mean phonon of 77 meV the length √(ħ/2mω) is 8.1 Å. The polaron is bound by 200 meV, and its mass is 1.3. With the band's anisotropy, the coupling is taken to add to the polaron's mass as α = 3.60 would in a round band. By direction and band, the masses run from about 0.34 to 8.5 or more, so one mass stands for them only roughly. None of these numbers for the electrons counts as a value, since the crystal would distort.", "Holes, at a point near k = (1, 0.11, 0): the conductivity mass is 2.2, and α uses ⟨√m⟩² = 4.4. Summed over the polar modes, α is 6.10, and with a mean phonon of 77 meV the length √(ħ/2mω) is 3.4 Å. The polaron is bound by 527 meV, and its mass is 6.9. With the band's anisotropy, the coupling is taken to add to the polaron's mass as α = 4.56 would in a round band. By direction and band, the masses run from about 2.6 to 8.2 or more, so one mass stands for them only roughly. The polaron's binding and mass are unsure, since so strongly coupled a carrier may well trap itself and hop, which a large polaron's model doesn't describe. None of these numbers for the holes counts as a value, since the crystal would distort, and since in some directions their band turns back short of the energy at which its mass is fitted, which can make the conductivity mass several times too light, and since in r²SCAN another valley at a point near k = (0.5, 0.5, 0.29), or a flat stretch of the band, lies within 0.05 eV of their edge, and the model leaves that out.", "The remaining notes are on the crystal's structure and ground state.", "The crystal lies 6 meV per atom above another structure of this formula, one from the Materials Project in space group Pnma."]}, "run_times": {"this_property": ["r²SCAN DFPT Γ-point phonons, permittivity and Born charges with their ground state (24 atoms, 36 k-points, further k-points of its own for the field's response): 43 s on 16 vCPUs (AMD EPYC).", "r²SCAN single point with band energies, 2 runs (24 atoms, 36 k-points): 13 s (bands at 56 k-points) and 14 s (bands at 98 k-points) on 16 vCPUs.", "r²SCAN single point with band energies, 2 runs (24 atoms, 36 k-points, bands at 15 k-points): 22 s each on 4 vCPUs (Intel Xeon).", "Together these used 22 vCPU-minutes."]}}